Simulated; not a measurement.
{"formula": "Zr3Rh2Pd", "space_group": "P4/mmm", "property": "plasma frequency and Fermi velocity", "method": {"name": "r²SCAN", "program": "The DFT code and BoltzTraP2 26.3.1", "known_error": "In our tests on 28 metals, its plasma frequencies missed the measured ones by 13% in the median and were mostly too high, most of all in the magnets Fe and FeSn, at 1.7 and 2.6 times the measured."}, "notes": ["BoltzTraP2 interpolated the bands from 1125 irreducible k-points. The sums over the Fermi surface are at 300 K, without spin–orbit coupling. The plasma frequency is Drude's, unscreened. All electrons are taken to have one mean free path λ, which isn't calculated. Correlations that make electrons heavier are left out."], "values": {"plasma_frequency_eV": 5.42, "rms_fermi_velocity_1e5_m_per_s": 4.69, "resistivity_times_mean_free_path_1e-16_ohm_m2": 8.33, "lowest_plasma_frequency_eV": 4.16, "highest_plasma_frequency_eV": 5.95, "resistivity_times_mean_free_path_along_best_axis_1e-16_ohm_m2": 7.08, "resistivity_times_mean_free_path_along_worst_axis_1e-16_ohm_m2": 12.8}, "structure": {"cell": {"a": 3.256, "c": 10.176}, "sites": [["Zr", "1a", 0, 0, 0], ["Zr", "2g", 0, 0, 0.326], ["Rh", "2h", 0.5, 0.5, 0.1607], ["Pd", "1d", 0.5, 0.5, 0.5]], "relaxed_in": "r²SCAN", "starting_structure": "a calculated one from the Alexandria database"}, "ground_state": {"method": "r²SCAN", "program": "dft", "energy_above_hull_meV_per_atom": 82, "magnetic_order": "none"}, "notes_on_the_results": {"notes": ["The plasma frequency is 5.95 eV in the ab plane and 4.16 along c, with a root mean square of 5.42. On their own k-mesh, these sums have 0.92 states per eV and atom at the Fermi level.", "The resistivity times λ is 7.08 × 10⁻¹⁶ Ω m² in the ab plane and 12.8 along c, with a harmonic mean of 8.33."]}, "run_times": {"this_property": ["r²SCAN single point with band energies, 5 runs (6 atoms, 392 k-points): from 11 s (bands at 84 k-points) to 22 s (bands at 320 k-points) on 4 vCPUs (AMD EPYC), summing to 83 s.", "r²SCAN single point with band energies, 2 runs (6 atoms, 392 k-points): 9 s (bands at 462 k-points) and 17 s (bands at 1,125 k-points) on 16 vCPUs.", "BoltzTraP2, band interpolation and Boltzmann transport, 4 runs (6 atoms, 6 bands): from 5 s (192 irreducible k-points) to 16 s (1,125 irreducible k-points) on 4 vCPUs (AMD EPYC), summing to 34 s.", "Together these used 15 vCPU-minutes."]}}